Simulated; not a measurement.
{"formula": "Ba4Pd2In3", "space_group": "C2/m", "property": "Bader charges", "method": {"name": "r²SCAN, with Bader's analysis of the density", "program": "our DFT code", "known_error": "In our tests on over 100 crystals, our DFT code's and VASP's mean charges of an element differed by 0.01 e in the median, and by about 0.3 e at most, in perchlorates, where our DFT code's match a calculation with all the electrons."}, "notes": ["Sites are numbered by element in the order of the structure's list, and are given only where an element's atoms differ by 0.05 e or more.", "A Bader charge is not an oxidation state: in a salt it's usually smaller, and in an alloy it also counts how the atoms share the space.", "Our own script averages the atoms' charges, and gives any maximum of the density on a bond between two like atoms of a non-metal or metalloid to those atoms."], "caution": "Some of these results are doubtful; see the notes after them.", "values": {"mean_charges_e": null}, "structure": {"cell": {"a": 18.156, "b": 4.394, "c": 8.319, "beta": 111.61}, "sites": [["Ba", "4i", 0.2267, 0, 0.1829], ["Ba", "4i", 0.4249, 0, 0.6171], ["Pd", "4i", 0.4111, 0, 0.0493], ["In", "2a", 0, 0, 0], ["In", "4i", 0.0973, 0, 0.7499]], "relaxed_in": "r²SCAN", "starting_structure": "a calculated one from the Alexandria database"}, "ground_state": {"method": "r²SCAN", "program": "our DFT code", "energy_above_hull_meV_per_atom": 66, "magnetic_order": "ferromagnetic", "kind_of_order_is_decided_in_this_method": false}, "notes_on_the_results": {"notes": ["A run for this analysis departs from the ground state's: a moment differs by 0.45 μB. So one of the two isn't converged, or they are in different states. For that reason its figures, which follow, don't count as the crystal's values.", "Bader charges, in e, as each element's mean: Ba +0.96, Pd −1.08 and In −0.56.", "Where an element's atoms differ, their charges by site are: Ba1 +0.89, Ba2 +1.03, In1 −0.23 and In2 −0.73.", "The atoms' regions have mean volumes, in Å³, of: Ba 36.4, Pd 28.4 and In 35.3.", "The remaining notes are on the crystal's structure and ground state.", "The magnetic order is undecided, since a rougher run with opposed spins, which are slight within the atomic spheres, ended near or below parallel spins and wasn't followed up. DFT often gives a metal weak moments that the real one lacks, so this one's may not be real."]}, "run_times": {"this_property": ["Our DFT code, r²SCAN single point with Bader charges, 2 runs (9 atoms, 288 k-points, spin-polarised): 60 to 87 s each on 16 vCPUs (AMD EPYC)."]}}